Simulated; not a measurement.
{"film": "amorphous Ga–Zn oxide (Ga:Zn = 1:1)", "defect": "one added H", "method": "Plane-wave PAW DFT in VASP 6.6.1, with the potentials In_d, Ga_d_GW, Zn, O and H, at 450 eV, in a periodic amorphous cell of about 72 metal atoms, made self-consistent at the one k-point (¼, ¼, ¼). Each run begins with a rough one in PBEsol, which in a charged cell gives a BRMIX warning, as it starts from neutral atoms. Every run is a single point at a structure that r²SCAN relaxed in our DFT code, in a cell that a learned potential had quenched. A defect's structure is a minimum from a search about one site. It needn't be the lowest there, nor its charge the stable one. The cell has one defect for about 100 O, and a uniform background cancels any charge. Its O are matched to the perfect film's by the least movement, which also names any vacant site, and a distance from the defect is from the nearest of that site and its H. r²SCAN and LAK are meta-GGAs, and HSE06 is a screened hybrid. A hyperfine coupling, as ESR or ENDOR sees it, is between the cell's one unpaired electron and a nucleus, with the atoms at rest, scalar relativity and no spin–orbit coupling. It has an isotropic (Fermi contact) part and a dipolar one, and its principal values include both. The core's polarisation is included for O, and left out for the metals. The nuclear g-factors are 5.586 for ¹H, −0.758 for ¹⁷O, 1.231 for ¹¹⁵In, 1.344 for ⁶⁹Ga and 0.350 for ⁶⁷Zn, from PySCF's table. An atom's spin is that within its own sphere, so the atoms' spins add up to less than one, and H's small sphere holds only about 37% of a neutral H atom's. The spread is the share of the atoms over which the spin lies, by the participation ratio of their spins' sizes. The pattern's standard deviation is that in field of all the ESR lines together, resolved splittings included, from the couplings of all the cell's In, Ga and H, taken as those isotopes, over all directions, at a g of 2 and in a much greater field. It isn't one line's width, and where one nucleus gives most of it, ESR may see separate lines. In, Ga and Zn count as bonded to O within 2.65, 2.35 and 2.5 Å, and to H within 2.45, 2.2 and 2.25, and H to O within 1.3.", "film's_making": "The film is modelled by 8 cubic, periodic and stoichiometric cells of 162 atoms, with no surface and no hydrogen of their own. A learned potential cooled each from a melt, at 10 K/ps from 1,900 to 700 K, at no pressure. r²SCAN relaxed the cells to zero pressure, though a cube keeps a shear stress of about 1 GPa, and aged them: it put a vacancy (neutral, and +2) or a proton at each O, or a hydride beside each metal atom, relaxed, undid that and relaxed again, and kept any form that was over 0.04 eV lower with no O–O or metal–metal bond. A wider search can still find lower ones. A sputtered or ALD film isn't made so, and its structure may differ.", "known_errors": "Such a form is almost never the stable one, and many sites have none. Of about 2,100, 99% lay over the mean of the two neighbouring charges in HSE06, and a neutral H atom by 1.7 to 3.2 eV. In eight small radicals in r²SCAN, each element's largest principal values were on average within 3% of those of PySCF with all electrons. In another, whose spin lies in a p orbital of O, r²SCAN's isotropic part there was 50% too large, and HSE06's 4%. At a Zn with spin in its d shell, the core's term that is left out can exceed the isotropic coupling. In six defects' cells in r²SCAN, four k-points moved the largest isotropic coupling by at most 3%, though in three the gap closed, so a larger cell, which wasn't tried, might not hold the electron so. LAK's and HSE06's values are at r²SCAN's structure, and would differ at their own. No second code has repeated a film.", "lab_check": "Against the largest principal values at ten nuclei, of interstitial Zn in ZnSe, H in CaF₂, muonium in MgO and the radicals ZnH, GaO and InO, HSE06's median miss was 5%, with eight within 30%, which passes our bars of 15% and three quarters. r²SCAN's was 5%, and LAK's 6%. But the only Ga and In among them, in GaO and InO, were 46 and 68% too small in HSE06, 30 and 44% in r²SCAN, and 10 and 12% in LAK. We found no measured coupling of a vacancy, or in a film.", "series": "Hyperfine couplings: added H atoms in amorphous Ga–Zn oxide (Ga:Zn = 1:1)", "cell": {"name": "cell 6, site 89", "atoms_with_no_defect": "Ga36 Zn36 O90", "side_Å": 12.66, "film's_density_g/cm³": 5.17}, "charge": "0", "hydrogen_is": "H on metal", "electrons": "one fewer than O²⁻, OH⁻, H⁻ and H₂ need, as with a neutral H atom or a hole on O", "energy_over_the_mean_of_the_two_neighbouring_charges'_forms_(at_−1,_the_one_that_was_searched_as_H⁻_on_metal)_in_HSE06_in_dft,_which_is_positive_if_this_form_is_never_the_stable_one_eV": 2.01, "spin's_spread": {"r²SCAN": 0.049, "LAK": 0.052, "HSE06": 0.039}, "atom_with_the_most_spin_in_its_sphere": {"r²SCAN": "H 162", "LAK": "H 162", "HSE06": "H 162"}, "nuclei,_which_are_any_H_and_the_atoms_with_the_most_spin_or_contact_density": [{"nucleus": "¹H of atom 162", "neighbours_(and_how_many_O_each_metal_has)": "Zn at 1.73 Å (4 O), Zn at 2.00 Å (4 O); nearest O at 2.56 and 2.62 Å", "spin_in_s,_p_and_d": {"r²SCAN": "0.201 0.000 0.000", "LAK": "0.198 0.000 0.000", "HSE06": "0.242 0.000 0.000"}, "isotropic_coupling_MHz": {"r²SCAN": 772, "LAK": 754, "HSE06": 915}, "principal_values_MHz": {"r²SCAN": [770, 772, 773], "LAK": [753, 754, 755], "HSE06": [913, 915, 916]}}, {"nucleus": "⁶⁷Zn of atom 45", "neighbours": "O at 1.93, 2.01, 2.05 and 2.06 Å; H at 1.73 Å; nearest metal Zn at 2.97 Å", "from_the_defect_Å": 1.73, "in_the_perfect_film": "O at 1.92, 1.99, 1.99 and 2.03 Å; nearest metal Zn at 2.98 Å", "moved_from_there_Å": 0.22, "spin_in_s,_p_and_d": {"r²SCAN": "-0.001 0.005 0.096", "LAK": "-0.001 0.002 0.103", "HSE06": "-0.001 0.009 0.084"}, "isotropic_coupling_MHz": {"r²SCAN": -6.0, "LAK": -8.1, "HSE06": -9.2}, "principal_values_MHz": {"r²SCAN": [-5.6, 14.8, -27.2], "LAK": [-7.7, 13.7, -30.4], "HSE06": [-10.7, 11.8, -28.6]}}, {"nucleus": "¹⁷O of atom 93", "neighbours_(and_how_many_O_each_metal_has)": "Ga at 1.86 Å (4 O), Ga at 1.87 Å (4 O), Zn at 2.01 Å (4 O)", "from_the_defect_Å": 2.56, "in_the_perfect_film": "Ga at 1.87 Å (4 O), Ga at 1.88 Å (4 O), Zn at 1.99 Å (4 O)", "moved_from_there_Å": 0.08, "spin_in_s,_p_and_d": {"r²SCAN": "0.006 0.084 0.000", "LAK": "0.006 0.087 0.000", "HSE06": "0.007 0.083 0.000"}, "isotropic_coupling_MHz": {"r²SCAN": -53.0, "LAK": -55.7, "HSE06": -50.7}, "principal_values_MHz": {"r²SCAN": [-36.8, -36.9, -85.2], "LAK": [-40.2, -40.2, -86.8], "HSE06": [-34.5, -34.7, -82.8]}}, {"nucleus": "¹⁷O of atom 104", "neighbours_(and_how_many_O_each_metal_has)": "Ga at 1.83 Å (4 O), Ga at 1.86 Å (4 O), Zn at 2.06 Å (4 O)", "from_the_defect_Å": 2.62, "in_the_perfect_film": "Ga at 1.83 Å (4 O), Ga at 1.86 Å (4 O), Zn at 2.03 Å (4 O)", "moved_from_there_Å": 0.09, "spin_in_s,_p_and_d": {"r²SCAN": "0.004 0.081 0.000", "LAK": "0.004 0.083 0.000", "HSE06": "0.004 0.080 0.000"}, "isotropic_coupling_MHz": {"r²SCAN": -32.3, "HSE06": -30.3}, "principal_values_MHz": {"r²SCAN": [-16.4, -16.5, -64.0], "LAK": [-20.1, -20.2, -66.2], "HSE06": [-14.5, -14.5, -62.0]}}, {"nucleus": "⁶⁷Zn of atom 70", "neighbours": "O at 1.88, 2.03, 2.03 and 2.06 Å; H at 2.00 Å; nearest metal Ga at 2.78 Å", "from_the_defect_Å": 2.0, "in_the_perfect_film": "O at 1.87, 1.99, 2.01 and 2.03 Å; nearest metal Ga at 2.79 Å", "moved_from_there_Å": 0.14, "spin_in_s,_p_and_d": {"r²SCAN": "-0.008 -0.003 0.050", "LAK": "-0.008 -0.004 0.053", "HSE06": "-0.008 -0.002 0.039"}, "isotropic_coupling_MHz": {"r²SCAN": -35.0, "LAK": -34.4, "HSE06": -37.2}, "principal_values_MHz": {"r²SCAN": [-25.6, -33.8, -45.5], "LAK": [-24.6, -33.0, -45.6], "HSE06": [-28.8, -37.0, -45.9]}}, {"nucleus": "⁶⁹Ga of atom 29", "neighbours": "O at 1.81, 1.83, 1.85 and 1.92 Å; nearest metal Zn at 2.78 Å", "from_the_defect_Å": 3.01, "in_the_perfect_film": "O at 1.82, 1.83, 1.85 and 1.92 Å; nearest metal Zn at 2.79 Å", "moved_from_there_Å": 0.05, "spin_in_s,_p_and_d": {"r²SCAN": "-0.001 -0.002 0.002", "LAK": "-0.002 -0.002 0.002", "HSE06": "-0.001 -0.002 0.001"}, "isotropic_coupling_MHz": {"r²SCAN": -26.5, "LAK": -32.2, "HSE06": -25.7}, "principal_values_MHz": {"r²SCAN": [-24.5, -26.6, -28.3], "LAK": [-30.1, -32.4, -34.1], "HSE06": [-24.1, -26.0, -27.1]}}, {"nucleus": "⁶⁹Ga of atom 7", "neighbours": "O at 1.84, 1.84, 1.85 and 1.87 Å; nearest metal Ga at 3.18 Å", "from_the_defect_Å": 3.1, "in_the_perfect_film": "O at 1.83, 1.84, 1.85 and 1.88 Å; nearest metal Ga at 3.15 Å", "moved_from_there_Å": 0.03, "spin_in_s,_p_and_d": {"r²SCAN": "-0.001 0.000 0.001", "LAK": "-0.001 0.000 0.001", "HSE06": "-0.001 0.000 0.000"}, "isotropic_coupling_MHz": {"r²SCAN": -13.1, "LAK": -15.5, "HSE06": -13.3}, "principal_values_MHz": {"r²SCAN": [-11.6, -13.3, -14.3], "LAK": [-14.1, -15.8, -16.7], "HSE06": [-12.2, -13.4, -14.2]}}], "ESR_pattern's_standard_deviation_mT": {"whole": {"r²SCAN": 13.9, "LAK": 13.6, "HSE06": 16.4}, "without_the_nucleus_that_adds_most": {"r²SCAN": 1.4, "LAK": 1.7, "HSE06": 1.4}}, "run_times": ["r²SCAN single point with spin, and hyperfine couplings, in VASP (163 atoms): 1,203 s on 16 vCPUs (Intel Xeon).", "LAK single point with spin, and hyperfine couplings, in VASP (163 atoms): 3,332 s on 16 vCPUs (AMD EPYC).", "HSE06 single point with spin, and hyperfine couplings, in VASP (163 atoms): 3,723 s on 32 vCPUs (AMD EPYC)."]}